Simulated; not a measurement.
{"formula": "Sc2Mo2Ge2C", "space_group": "C2/m", "property": "optical response and colour of a metal", "method": {"name": "r²SCAN", "program": "dft", "known_error": "In our tests on 21 metals, its reflectance near 633 nm missed the measured one by 4 percentage points in the median, but by 19 to 28 in copper, TiN and AuAl₂, and in an earlier test by 38 in VN."}, "notes": ["The spectrum is that of independent particles, without local fields or spin–orbit coupling. The free electrons' damping isn't calculated, but taken as 0.1 eV. The transitions between bands are smeared by 0.1 eV, and their lifetimes, which would smooth peaks and dips, are left out.", "A reflectance is a flat surface's at normal incidence, and the colour is that of its mirror reflection in daylight. They and ε are means over polarisations. The film is free-standing and has that mean ε, and the sunlight is AM1.5G. The sphere is far smaller than the wavelength, and a value for a range is a mean over photon energy. The dip is the lowest clear local minimum from 390 to 750 nm, and its place is only rough.", "The lowest plasmon is taken as the first energy at which ε₁ rises through zero with an ε₂ under 2, or under 5 if that zero is sharp. The strongest peak of energy loss can lie far higher. Over 8 eV ε₁ often grazes zero, so the plasmon can be many eV wide, and another zero could have counted. Its energy hasn't been tested against measurement."], "values": {"unscreened_plasma_energy_of_free_electrons_eV": 2.61, "least_unscreened_plasma_energy_over_polarisations_eV": 2.34, "polarisation_of_plasmon_and_onset": "in the direction in which the crystal conducts best", "lowest_plasmon_eV": 18.48, "interband_onset_eV": null, "reflectance_percent": {"450 nm": 52, "550 nm": 50, "633 nm": 48, "650 nm": 48}, "permittivity_at_633_nm": {"ε1": 9.1, "ε2": 20}, "dip_in_reflectance": {"wavelength_nm": 610, "reflectance_percent": 48}, "interband_ε2": {"0.5 eV": 45, "0.75 eV": 31, "1 eV": 27, "1.25 eV": 24, "1.5 eV": 21, "2 eV": 19, "3 eV": 17, "5 eV": 11}, "colour_CIELAB": {"L*": 76, "a*": -1, "b*": -2, "C*": 3}, "sunlight_absorbed_by_an_opaque_piece_percent": 48, "daylight_through_a_10_nm_film_percent": 21, "width_of_hyperbolic_range_eV": 0.0, "absorption_of_a_small_sphere_in_water_um2_per_um3": {"400 to 700 nm": 11, "700 to 1350 nm": 4.9}, "mean_interband_ε2_from_800_to_2500_nm": 28}, "structure": {"cell": {"a": 11.059, "b": 3.611, "c": 6.908, "beta": 123.3}, "sites": [["Sc", "4i", 0.437, 0, 0.7246], ["Mo", "4i", 0.2024, 0, 0.0833], ["Ge", "4i", 0.1353, 0, 0.6419], ["C", "2a", 0, 0, 0]], "relaxed_in": "r²SCAN", "starting_structure": "a calculated one from the Alexandria database"}, "ground_state": {"method": "r²SCAN", "program": "dft", "energy_above_hull_meV_per_atom": 63, "magnetic_order": "none"}, "notes_on_the_results": {"notes": ["The free electrons' plasma energy is 2.61 eV (2.9 at 18° from a, 2.5 at 52° from c and 2.3 along b). The plasmon is given for light polarised in the direction in which the crystal conducts best. That polarisation's ε₁ first rises through zero at 1.13 eV, but with an ε₂ of 26 that is too damped to count as a plasmon. The lowest zero that is sharp, or has little loss, is the plasmon at 18.48 eV.", "For light polarised in the direction in which the crystal conducts best, the ε₂ of the transitions between bands is already over 1 at 0.3 eV, the lowest energy that is looked at, so no onset is given. A clear window, in which it stays under 1 just above the plasmon, is looked for only where the plasmon lies under 5 eV.", "At 633 nm, depending on the polarisation, the reflectance runs from 45 to 51%, a contrast of 6 points.", "The absorption of a small sphere of it in water has no strong, clear peak between 0.5 and 5 eV, but rises to 43 μm² per μm³ by 5 eV. The sphere's plasmon needs ε₁ near −3.5 and a small ε₂.", "From 3.16 eV to 4.27 eV, ε₁ is negative for one polarisation and positive for another, and that is the widest of several such stretches. But to count as hyperbolic it has to be larger in size than ε₂ in both, and no such range is 0.05 eV wide. Within that stretch it comes nearest at 3.30 eV, where ε is −2.3 + 15i along b and 2.4 + 16i nearly perpendicular to the bc plane."]}, "run_times": {"this_property": ["r²SCAN single point with independent-particle optics (7 atoms, 540 k-points, 270-point k-mesh for the optics, 97 bands, k·p interpolation between the k-points): 53 s on 4 vCPUs (AMD EPYC)."]}}